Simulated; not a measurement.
{"property": "binding of a point defect to a dislocation", "host": "AlSb", "host_structure": "zinc-blende", "dislocation": "90° Shockley partial", "burgers_vector": "1/6⟨112⟩, 2.52 Å long", "line": "⟨110⟩", "glide_plane": "{111}", "core": "Sb core", "form": "glide set, with the double-period reconstruction", "defect": "C in place of Al", "series": ["Substitutes for Al, and its vacancy, at the 90° Shockley partial (Sb core; double period) in AlSb, by defect", "C in place of Al at the dislocations of AlSb, by dislocation"], "definition": "The defect's energy in the perfect crystal less that at its best place found at the core, each over the same cell without it, so that a positive value means attraction. The defect is defined by the atoms added and removed, and may take any shape. The main value has the Fermi level 40% of the way up each method's own gap, which is about as near to the middle as the clean cores stay neutral in both r²SCAN and HSE06, and on each side the charge that HSE06 makes stable there, among those found. The cores' own bands keep their filling. The guest has left its site and is bonded to Al, as when it changes places with a neighbour, both at the core and in the perfect crystal. No start had the guest and that neighbour far apart, which may be lower still.", "cell": "A periodic cell of 576 atoms, 17.5 Å long along the line, has two straight dislocations of opposite sign, joined by a ribbon of intrinsic stacking fault. Each lies 21 Å from the nearest other, and the cell was strained to cancel its mean stress, except along the line. The two cores are chemically unlike, and can carry opposite charges, which shifts each one's electrostatic potential. One dislocation takes the defect.", "method": "Plane-wave PAW DFT in our DFT code, at 0 K, with no vibrations or spin–orbit coupling. Every run has a cutoff of 330 eV (the middle of its fade, and below the program's default for many elements), with our DFT code's larger frozen core for Sb, and Gaussian smearing of 0.01 eV. r²SCAN relaxed the structures, at its own lattice. The values in HSE06 and a dielectric-dependent r²SCAN hybrid (9.7% exact exchange, which is 1/ε∞ in r²SCAN) are single points on those. Each supercell's energy follows our DFT code's search for lower electronic states, magnetic ones included. The reference is a perfect supercell of 576 atoms with the same length along the line. Forces are under 0.02 eV/Å, at the k-point (¼, ¼, ¼). Charged cells have Kumagai and Oba's correction, with r²SCAN's static permittivity (a mean of 11.6), and the two cells are aligned by the potential at the atoms farthest from the cores. A charge counts only where our own test finds its carriers bound to the defect, and not spread through the cell or along a core. A carrier that only a hybrid's own relaxation would trap is missed.", "search": "At the core the learned potential PET-MAD made 65 relaxations, from unlike sites and from random leaps. At each charge of the main search another learned potential relaxed 45 starts. DFT relaxed 90 structures: the lowest of those and some sites picked for their strain or bonding, and at other charges its own lowest and some with a bond opened, and some in or beside the form in which the clean core traps a pair of carriers, and some in which the guest had changed places with a neighbour, on selected bonds only. The perfect crystal was searched likewise, with 22 in DFT, some from such a change of places.", "known_errors": "This kind of calculation missed its small check against measurements. In Si, r²SCAN binds neutral O 44% and neutral B 90% more strongly than measured, and neutral Au 53% more weakly, though measurements average over sites. A weaker check of sites, mostly against images of nitride alloys, passed with 9 of 10: in eight cases in GaN, AlN and diamond (four from one experiment) r²SCAN puts the solute on the observed side of the core, as its size alone would, and in GaN it picks the dislocation that gathers more Al, but not the one that gathers more Mg. Binding energies in other hosts, and the charge levels, are unchecked. In 15 repeats, a cell with 1.8 times the atoms changed r²SCAN's binding by 0.025 eV (3%) on average, and by up to 0.08 eV (20%) for a charged dopant in GaAs. In 5, a longer line changed it by 0.016 eV (1%) on average. In 29 random cases, two searches from different seeds, one twice as wide and neither with exchanges of atoms, gave main values within 0.05 eV in 25. For a vacancy and an interstitial in SiC they differed by 0.6 and 0.7 eV (19 and 66%). In 6 cases the energy at some charge differed by over 0.1 eV, so the other charges and the levels are less sure. On 67 bindings in 14 semiconductors, r²SCAN in VASP differed by 0.024 eV (2%) on average, and at most by 0.18 eV (43%), for Cu in InP. That leaves out five in which VASP ended in another spin state, and those in which it gave no value. In 58 tests of r²SCAN, PBEsol and RPBE on small cells, these settings gave forces within 0.5% of those at 600 eV with the default cores.", "doubts": ["A charged defect's binding here includes the electrostatic potential of a charged line, which depends on the distance to the other core, and in a real crystal on its screening."], "charge": {"at_the_core": -1, "in_the_perfect_crystal": 0}, "binding_energy_eV": {"r²SCAN": 1.65, "HSE06": 1.66, "dielectric-dependent r²SCAN hybrid": 1.65}, "agreement": "All find attraction. They span 0.01 eV, or 1% of their mean size.", "by_charge": {"+1": {"r²SCAN at the core": "3 Al + 1 Sb at 2.02–2.21 Å, 0.0 μB", "r²SCAN in the perfect crystal": "3 Al + 1 Sb at 2.09–2.26 Å, 0.0 μB", "binding_eV": {"r²SCAN": 0.7, "HSE06": 0.72}}, "0": {"r²SCAN at the core": "3 Al + 1 Sb at 2.00–2.29 Å, 1.0 μB, and metastable, as freeing carriers to a band gains 0.13 eV", "r²SCAN in the perfect crystal": "3 Al + 1 Sb at 2.04–2.38 Å, 1.0 μB"}, "−1": {"r²SCAN at the core": "3 Al + 1 Sb at 1.97–2.28 Å, 0.0 μB", "r²SCAN in the perfect crystal": "3 Al + 1 Sb at 2.00–2.41 Å, 0.0 μB", "binding_eV": {"r²SCAN": 1.75, "HSE06": 1.86}}, "−2": {"r²SCAN at the core": "3 Al + 1 Sb at 1.97–2.28 Å, 1.0 μB, but not stable while the clean core is neutral, so the core itself may hold these carriers", "r²SCAN in the perfect crystal": "3 Al + 1 Sb at 1.97–2.35 Å, 1.0 μB"}, "−3": {"r²SCAN at the core": "3 Al + 1 Sb at 1.97–2.27 Å, 0.0 μB, but not stable while the clean core is neutral, so the core itself may hold these carriers", "r²SCAN in the perfect crystal": "3 Al + 1 Sb at 1.95–2.38 Å, 0.0 μB, and metastable, as freeing carriers to a band gains 0.13 eV"}}, "charge_levels": {"about": "Transitions between the charges that count, in eV above the perfect crystal's valence edge, so with no shallow, hydrogen-like ones. HSE06 has only the charges that r²SCAN makes stable, or nearly so, in or near its gap, at the core or in the crystal. The core's are given only within the window in which the clean core stays neutral, as judged by the clean array's bands and by opening a bond to trap two carriers. Here it's narrowed by a deeper trap, which separate runs found by relaxing a guest's charged form without the guest.", "r²SCAN": {"crystal's_gap": 1.52, "in_the_perfect_crystal": {"+1/0": 0.31, "0/−1": 0.71, "−1/−2": 1.45}, "window": [0.31, 0.63], "at_the_core": "none found", "binding_eV_with_the_Fermi_level_at_the_window's_ends": [1.35, 1.67]}, "HSE06": {"crystal's_gap": 1.79, "in_the_perfect_crystal": {"+1/0": 0.57, "0/−1": 0.91, "−1/−2": 1.68}, "window": [0.31, 0.85], "at_the_core": "none found", "binding_eV_with_the_Fermi_level_at_the_window's_ends": [1.0, 1.79]}}, "structures_in_r²SCAN": {"about": "Of the main states. Atoms are given in Å from the guest, with z along the line, and at the core y normal to {111}. The crystal's nearest neighbours are 2.68 Å apart. A Löwdin charge depends on its basis, and suits only a comparison of the two places.", "clean_core": {"period_ang": 8.74, "in_8.74_ang_of_line": {"rings_of_3_4_5_or_7_atoms": {"5": 4, "7": 8}, "atoms_without_their_four_usual_neighbours": {"Sb bonded to 3 Al and 1 Sb": 4}}, "shortest_and_longest_bonds_ang": {"Al–Sb": [2.61, 2.79], "Sb–Sb": [2.9, 2.9]}, "least_and_greatest_bond_angle_deg": [95, 133]}, "at_the_core": {"ang_from_the_core's_middle": 4.8, "side": "the extra half-plane's (compressed)", "clean_site's_Voronoi_volume_percent_over_the_crystal's": -0.9, "clean_site's_neighbours": {"Sb": 4}, "electron's_potential_energy_at_the_clean_site_over_the_far_atoms'_eV": -0.21, "nearest_atoms": "3 Al + 1 Sb at 1.97–2.28 Å", "ang_off_its_site": 3.12, "host_atoms_that_moved_over_0.3_bonds": 1, "Lowdin_charge_e": -1.0, "moment_added_to_the_cell_muB": 0.0, "charge_correction_eV": 0.05, "shape": "The guest has left its site and is bonded to Al, as when it changes places with a neighbour. The clean site is the one that it has left.", "atoms": ["C 0.00 0.00 0.00", "Al -0.07 -1.97 0.07", "Al -0.96 0.83 -1.54", "Al 1.84 0.78 0.02", "Sb -0.94 1.08 1.77", "Sb -0.77 3.59 -1.22", "Sb 1.10 -3.24 -2.01", "Sb 1.87 3.55 -0.10", "Sb 1.07 -3.18 2.21", "Sb 3.44 0.26 -2.08", "Sb -2.49 -3.18 0.07", "Sb 3.38 0.30 2.20", "Sb -0.17 0.21 -4.06", "Sb -3.60 0.33 -2.01", "Sb -3.68 0.24 2.21", "Sb -0.16 0.21 4.49", "Al 3.59 -2.39 -2.13"]}, "in_the_perfect_crystal": {"nearest_atoms": "3 Al + 1 Sb at 2.04–2.38 Å", "ang_off_its_site": 2.95, "host_atoms_that_moved_over_0.3_bonds": 1, "Lowdin_charge_e": -0.93, "moment_added_to_the_cell_muB": 1.0, "guest's_Hirshfeld_moment_muB": 0.21, "relaxation_volume_from_the_cell's_pressure_ang3": -33.1, "shape": "The guest has left its site and is bonded to Al, as when it changes places with a neighbour.", "atoms": ["C 0.00 0.00 0.00", "Al 1.97 0.54 0.00", "Al -0.98 0.54 -1.71", "Al -0.98 0.54 1.71", "Sb 0.00 -2.38 0.00", "Sb -1.22 3.22 -2.13", "Sb -1.22 3.22 2.13", "Sb 2.46 3.22 0.00", "Sb -3.61 -0.24 -2.11", "Sb 3.63 -0.24 -2.08", "Sb -3.61 -0.24 2.11", "Sb 3.63 -0.24 2.08", "Sb -0.02 -0.23 -4.20", "Sb -0.02 -0.23 4.20", "Sb 1.29 -3.83 -2.24", "Sb -2.59 -3.84 0.00", "Sb 1.30 -3.83 2.25"]}}, "run_times": ["r²SCAN relaxation of the host alone in the dipole's cell, with a search for lower electronic states, in our DFT code (576 atoms): 659 s on 32 vCPUs (AMD EPYC).", "a search of a defect's sites and shapes, with the learned potential PET-MAD, 2 runs (576 atoms): 169 to 248 s each on 16 vCPUs (AMD EPYC, AMD EPYC 9755).", "r²SCAN relaxation of the defect in the dipole's cell, with a search for lower electronic states, in our DFT code, 90 runs (576 atoms): 36 to 258 s each on one H100.", "relaxations with a learned potential, and not DFT, 10 runs (576 atoms): 2 to 14 s each on one shared H100.", "r²SCAN relaxation of the host after the guest has left, in the dipole's cell, with a search for lower electronic states, in our DFT code, 5 runs (576 atoms): 39 to 52 s each on one H100.", "HSE06 single point of the defect in the dipole's cell, with a search for lower electronic states, in our DFT code, 4 runs (576 atoms): 66 to 72 s each on one H100.", "HSE06 single point of the host alone in the dipole's cell, with a search for lower electronic states, in our DFT code (576 atoms): 63 s on one H100.", "r²SCAN relaxation of carriers that the clean core traps, in the dipole's cell, with a search for lower electronic states, in our DFT code, 2 runs (576 atoms): 58 to 95 s each on one H100.", "HSE06 single point of carriers that the clean core traps, in the dipole's cell, with a search for lower electronic states, in our DFT code (576 atoms): 68 s on one H100.", "dielectric-dependent r²SCAN hybrid single point of the defect in the dipole's cell, with a search for lower electronic states, in our DFT code (576 atoms): 92 s on one H100.", "dielectric-dependent r²SCAN hybrid single point of the host alone in the dipole's cell, with a search for lower electronic states, in our DFT code (576 atoms): 90 s on one H100.", "r²SCAN relaxation of the host alone in the perfect supercell, with a search for lower electronic states, in our DFT code (576 atoms): 31 s on one H100.", "r²SCAN relaxation of the defect in the perfect supercell, with a search for lower electronic states, in our DFT code, 22 runs (576 atoms): 34 to 159 s each on one H100.", "HSE06 single point of the defect in the perfect supercell, with a search for lower electronic states, in our DFT code, 5 runs (576 atoms): 62 to 76 s each on one H100.", "HSE06 single point of the host alone in the perfect supercell, with a search for lower electronic states, in our DFT code (576 atoms): 67 s on one H100.", "dielectric-dependent r²SCAN hybrid single point of the defect in the perfect supercell, with a search for lower electronic states, in our DFT code (576 atoms): 124 s on one H100.", "dielectric-dependent r²SCAN hybrid single point of the host alone in the perfect supercell, with a search for lower electronic states, in our DFT code (576 atoms): 93 s on one H100."]}